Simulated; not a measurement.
{"material": "amorphous Si₀.₆Zr₀.₄O₂ on Ge", "family": "amorphous insulators on silicon, germanium and other cubic channels", "design": {"channel": "Ge", "host": "Si", "guest": "Zr", "share": 0.4, "nitrogen": 0}, "what": "one periodic stack of amorphous Si₀.₆Zr₀.₄O₂ and Ge(001), with two interfaces", "formula": "Zr18Ge88O106Si27", "method": "A stack is periodic, with two abrupt interfaces on Ge(001), and has no native oxide, interlayer, hydrogen or fixed charge. The insulator has just enough extra anions to take the electrons of the faces' cut bonds. The insulator was melted and quenched between the faces by the learned potential PET-MAD, with every mass set to 25 u, under restraints that keep the channel whole, its back bonds free of anions, the anions apart and the film unpolarised. Then r²SCAN relaxed it for up to about eight steps at one k-point, with the channel's inner planes held, and lined up the two sides by the potentials at their atoms. The insulator's edges are medians over 6 cells of the glass alone, which PET-MAD quenched and r²SCAN relaxed. They are from PBE0 with 1/ε∞ of exact exchange, in one snapshot of PET-MAD's zero-point and 300 K vibrations. The channel's edges are HSE06's at r²SCAN's lattice, with the valence edge raised as spin–orbit coupling raises r²SCAN's. The code is our DFT code, but for the channel's lattice and spin–orbit shift and the glass's ε∞, which are VASP's.", "check_against_measurements": {"summary": "This method failed its check, against internal photoemission from one group on 12 channels and photoemission from seven groups on silicon. Between channels, a change in the insulator's conduction edge over the channel's valence edge was 0.68 eV off (root mean square), where 0.5 was allowed and predicting no change gives 0.70. A change of insulator was 0.69 eV off for electrons, against 0.64, and 0.87 for holes, against 0.92. Without silica, both were about twice as far off as predicting no change. Against internal photoemission, the conduction edges of insulators other than silica lay 0.5 eV too low on silicon, on average, and 0.5 eV too high on germanium. Barriers for holes were 0.7 eV too high on average, and Al₂O₃'s and HfO₂'s on silicon 0.9 to 2.3 eV too high. Nine of the alloy channels weren't compared, SiGe among them. The channel's gap, which the barrier for electrons subtracts, is unchecked, as are the density, the permittivity and the bonds.", "properties": {}}, "caveats": ["The potential feels no long-range field, and it sets where the ions near the interface end up, and so the interface's dipole. Melting eight pairs again in r²SCAN moved their mean barriers by up to 0.7 eV, and the standard errors leave that out.", "A stack has a gap if r²SCAN gives it over 0.3 eV at its one k-point. The others are averaged in, and the mean is unsound if they are the majority.", "By our own rule, a cell is partly crystallised if its cations' strongest Bragg peak is over half a perfect crystal's. Glassy ones have 0.15 to 0.4 of it, and some lie between.", "The hybrid's gaps of these glasses can miss those of real films by about 2 eV either way. Silica's is 9.9 eV against a measured 8.9 (Afanas'ev and Stesmans, 2000)."], "this_stack": {"electron_barrier_ev": 3.028, "hole_barrier_ev": 4.104, "r2scan_gap_at_one_k_point_ev": 0.493}, "mean_of_all_stacks": {"electron_barrier_ev": 3.437, "hole_barrier_ev": 3.695, "percent_with_a_gap": 70.0}, "partly_crystallised": false, "strongest_bragg_peak_of_the_cations": 0.194, "mean_atom_of_the_channel_faces": {"bonds_to_insulator_anions": 2.062, "bonds_to_insulator_cations": 0.0, "bonds_along_the_face": 0.0, "share_with_under_four_bonds": 0.062}, "largest_force_left_ev_angstrom": 0.09, "quench_ps": 13.8, "structure_from_learned_potential": {"lattice_angstrom": [[11.361, 0.0, 0.0], [0.0, 11.361, 0.0], [0.0, 0.0, 33.514]], "sites_fractional": [["Ge", 0.0221, 0.029, 0.4215], ["Ge", 0.228, 0.2485, 0.4076], ["Ge", 0.0163, 0.5079, 0.4416], ["Ge", 0.2411, 0.7179, 0.4245], ["Ge", 0.5222, 0.0331, 0.4208], ["Ge", 0.7403, 0.2357, 0.424], ["Ge", 0.5265, 0.4975, 0.4269], ["Ge", 0.7288, 0.7168, 0.4268], ["Ge", 0.1011, 0.394, 0.3786], ["Ge", 0.3817, 0.1312, 0.3762], ["Ge", 0.1277, 0.8679, 0.3849], ["Ge", 0.3785, 0.6073, 0.3827], ["Ge", 0.6335, 0.3711, 0.3798], ["Ge", 0.87, 0.1223, 0.3797], ["Ge", 0.6254, 0.8708, 0.3849], ["Ge", 0.8827, 0.6112, 0.3866], ["Ge", 0.9952, 0.2497, 0.3383], ["Ge", 0.2505, 0.9957, 0.3401], ["Ge", 0.9967, 0.7477, 0.3421], ["Ge", 0.2477, 0.4974, 0.3385], ["Ge", 0.5048, 0.2564, 0.337], ["Ge", 0.7473, 0.9929, 0.3398], ["Ge", 0.4975, 0.7474, 0.3416], ["Ge", 0.7548, 0.5028, 0.3399], ["Ge", 0.125, 0.125, 0.2966], ["Ge", 0.375, 0.375, 0.2966], ["Ge", 0.125, 0.625, 0.2966], ["Ge", 0.375, 0.875, 0.2966], ["Ge", 0.625, 0.125, 0.2966], ["Ge", 0.875, 0.375, 0.2966], ["Ge", 0.625, 0.625, 0.2966], ["Ge", 0.875, 0.875, 0.2966], ["Ge", 0.0, 0.0, 0.2542], ["Ge", 0.25, 0.25, 0.2542], ["Ge", 0.0, 0.5, 0.2542], ["Ge", 0.25, 0.75, 0.2542], ["Ge", 0.5, 0.0, 0.2542], ["Ge", 0.75, 0.25, 0.2542], ["Ge", 0.5, 0.5, 0.2542], ["Ge", 0.75, 0.75, 0.2542], ["Ge", 0.125, 0.375, 0.2119], ["Ge", 0.375, 0.125, 0.2119], ["Ge", 0.125, 0.875, 0.2119], ["Ge", 0.375, 0.625, 0.2119], ["Ge", 0.625, 0.375, 0.2119], ["Ge", 0.875, 0.125, 0.2119], ["Ge", 0.625, 0.875, 0.2119], ["Ge", 0.875, 0.625, 0.2119], ["Ge", 0.0, 0.25, 0.1695], ["Ge", 0.25, 0.0, 0.1695], ["Ge", 0.0, 0.75, 0.1695], ["Ge", 0.25, 0.5, 0.1695], ["Ge", 0.5, 0.25, 0.1695], ["Ge", 0.75, 0.0, 0.1695], ["Ge", 0.5, 0.75, 0.1695], ["Ge", 0.75, 0.5, 0.1695], ["Ge", 0.125, 0.125, 0.1271], ["Ge", 0.375, 0.375, 0.1271], ["Ge", 0.125, 0.625, 0.1271], ["Ge", 0.375, 0.875, 0.1271], ["Ge", 0.625, 0.125, 0.1271], ["Ge", 0.875, 0.375, 0.1271], ["Ge", 0.625, 0.625, 0.1271], ["Ge", 0.875, 0.875, 0.1271], ["Ge", 0.0052, 0.996, 0.0834], ["Ge", 0.2549, 0.2493, 0.0821], ["Ge", 0.0014, 0.501, 0.085], ["Ge", 0.2524, 0.7509, 0.0835], ["Ge", 0.5022, 0.0077, 0.0827], ["Ge", 0.7555, 0.2462, 0.0836], ["Ge", 0.5063, 0.4978, 0.0842], ["Ge", 0.7514, 0.7529, 0.0833], ["Ge", 0.1234, 0.3767, 0.0424], ["Ge", 0.3913, 0.1388, 0.0363], ["Ge", 0.1418, 0.8855, 0.0391], ["Ge", 0.3852, 0.6284, 0.043], ["Ge", 0.6424, 0.3819, 0.0429], ["Ge", 0.8841, 0.1235, 0.041], ["Ge", 0.6336, 0.8881, 0.0409], ["Ge", 0.8951, 0.6409, 0.0435], ["Ge", 0.0361, 0.2206, 0.0003], ["Ge", 0.2657, 0.0123, 0.9935], ["Ge", 0.0195, 0.7599, 0.996], ["Ge", 0.2365, 0.5213, 0.0046], ["Ge", 0.5226, 0.2778, 0.9941], ["Ge", 0.7831, 0.9859, 0.9949], ["Ge", 0.4809, 0.7862, 0.0028], ["Ge", 0.7714, 0.5145, 0.0047], ["O", 0.9088, 0.9245, 0.6373], ["O", 0.7652, 0.0102, 0.9418], ["O", 0.1322, 0.6615, 0.8087], ["Si", 0.774, 0.0364, 0.8359], ["Zr", 0.5494, 0.393, 0.6103], ["O", 0.4717, 0.0315, 0.9076], ["Zr", 0.3854, 0.8304, 0.9138], ["O", 0.8562, 0.4403, 0.9685], ["O", 0.1303, 0.284, 0.6045], ["O", 0.4831, 0.0003, 0.6102], ["Si", 0.5776, 0.3587, 0.8483], ["Zr", 0.965, 0.698, 0.8138], ["Si", 0.1102, 0.5458, 0.7188], ["O", 0.5862, 0.2202, 0.6133], ["O", 0.8432, 0.6473, 0.6173], ["O", 0.1803, 0.4356, 0.7385], ["Si", 0.335, 0.082, 0.9018], ["O", 0.6535, 0.7084, 0.6536], ["O", 0.5103, 0.8143, 0.8709], ["O", 0.0044, 0.0024, 0.8954], ["O", 0.2648, 0.3333, 0.8035], ["O", 0.3483, 0.7405, 0.5643], ["O", 0.4101, 0.3854, 0.746], ["O", 0.7992, 0.8726, 0.5453], ["Zr", 0.4198, 0.4951, 0.9178], ["O", 0.417, 0.5772, 0.5161], ["O", 0.9813, 0.5706, 0.7409], ["O", 0.6994, 0.69, 0.8459], ["O", 0.1481, 0.12, 0.4195], ["O", 0.1299, 0.6236, 0.4423], ["O", 0.5419, 0.7778, 0.9529], ["O", 0.6752, 0.6191, 0.9827], ["O", 0.9172, 0.3736, 0.7099], ["O", 0.4975, 0.4141, 0.4708], ["O", 0.8977, 0.8817, 0.9825], ["O", 0.7451, 0.7658, 0.9237], ["Si", 0.3535, 0.0133, 0.4974], ["O", 0.3222, 0.5563, 0.7852], ["Si", 0.0948, 0.0621, 0.508], ["O", 0.3666, 0.8713, 0.9796], ["O", 0.2129, 0.9869, 0.4942], ["O", 0.3069, 0.2148, 0.7087], ["O", 0.249, 0.5006, 0.8829], ["O", 0.4648, 0.3576, 0.6714], ["O", 0.3311, 0.76, 0.4645], ["O", 0.8488, 0.1484, 0.6823], ["O", 0.3285, 0.2212, 0.8983], ["Si", 0.6993, 0.3485, 0.7676], ["Zr", 0.3476, 0.9181, 0.5935], ["O", 0.6273, 0.3514, 0.7248], ["Si", 0.6196, 0.9703, 0.7718], ["O", 0.139, 0.134, 0.664], ["O", 0.8785, 0.5599, 0.8316], ["O", 0.942, 0.0072, 0.7361], ["O", 0.8059, 0.564, 0.9049], ["Zr", 0.1646, 0.6215, 0.9224], ["Si", 0.6299, 0.8135, 0.8445], ["O", 0.819, 0.6439, 0.5381], ["Si", 0.3412, 0.6484, 0.602], ["O", 0.3697, 0.1525, 0.5045], ["O", 0.3328, 0.2288, 0.6305], ["O", 0.4863, 0.0142, 0.7635], ["Zr", 0.1056, 0.4565, 0.6156], ["Si", 0.9122, 0.6345, 0.5752], ["O", 0.4399, 0.9724, 0.4613], ["O", 0.9706, 0.7925, 0.8646], ["Si", 0.761, 0.5666, 0.8587], ["Si", 0.4443, 0.4393, 0.5156], ["O", 0.5307, 0.4063, 0.5525], ["O", 0.4501, 0.8276, 0.7044], ["O", 0.1451, 0.6412, 0.9862], ["Zr", 0.9229, 0.2069, 0.7304], ["O", 0.0358, 0.0183, 0.549], ["Si", 0.9589, 0.9425, 0.7788], ["Zr", 0.4389, 0.7452, 0.5106], ["O", 0.2616, 0.4766, 0.9551], ["O", 0.1891, 0.6616, 0.7313], ["O", 0.6086, 0.8469, 0.7979], ["O", 0.4775, 0.3828, 0.9594], ["O", 0.2665, 0.0141, 0.9388], ["Si", 0.864, 0.4949, 0.7262], ["O", 0.7285, 0.9164, 0.8606], ["O", 0.7889, 0.7714, 0.4718], ["Zr", 0.2472, 0.3369, 0.8615], ["Si", 0.1883, 0.1327, 0.7102], ["O", 0.8747, 0.3467, 0.8961], ["O", 0.6973, 0.9564, 0.7321], ["O", 0.2301, 0.0471, 0.5987], ["Zr", 0.8107, 0.9844, 0.6842], ["O", 0.6073, 0.6254, 0.4431], ["O", 0.4949, 0.1227, 0.6756], ["O", 0.8195, 0.3181, 0.4552], ["Si", 0.5705, 0.0917, 0.6349], ["O", 0.2691, 0.3062, 0.4542], ["O", 0.2308, 0.0013, 0.7209], ["Zr", 0.3616, 0.9129, 0.7446], ["O", 0.6828, 0.0157, 0.6447], ["Si", 0.6438, 0.6785, 0.9399], ["O", 0.3976, 0.93, 0.5341], ["Si", 0.2407, 0.6709, 0.778], ["O", 0.0975, 0.5205, 0.6711], ["Zr", 0.9354, 0.9062, 0.5805], ["O", 0.02, 0.7557, 0.9417], ["O", 0.4492, 0.4091, 0.8625], ["O", 0.7928, 0.1258, 0.8728], ["O", 0.4531, 0.5719, 0.618], ["O", 0.6715, 0.0647, 0.8046], ["Zr", 0.1222, 0.9167, 0.8606], ["O", 0.597, 0.2451, 0.8766], ["O", 0.096, 0.1913, 0.7396], ["Si", 0.7462, 0.6001, 0.6481], ["O", 0.5963, 0.3311, 0.8008], ["Si", 0.2708, 0.2561, 0.4994], ["O", 0.7721, 0.4744, 0.7631], ["O", 0.9906, 0.2178, 0.951], ["O", 0.5714, 0.5865, 0.913], ["O", 0.8976, 0.0264, 0.8131], ["Si", 0.2923, 0.4249, 0.7688], ["O", 0.6292, 0.13, 0.4408], ["O", 0.344, 0.7614, 0.6342], ["O", 0.683, 0.4825, 0.6295], ["O", 0.0862, 0.918, 0.8009], ["O", 0.0956, 0.2509, 0.8652], ["O", 0.895, 0.8144, 0.7767], ["O", 0.3126, 0.7905, 0.7827], ["O", 0.2326, 0.5598, 0.5979], ["O", 0.276, 0.0112, 0.8645], ["Si", 0.7524, 0.7613, 0.5194], ["O", 0.6123, 0.1814, 0.9656], ["O", 0.9966, 0.0357, 0.4733], ["O", 0.1663, 0.139, 0.9981], ["O", 0.7966, 0.2465, 0.7696], ["Si", 0.3995, 0.2264, 0.6734], ["O", 0.2148, 0.7892, 0.8908], ["O", 0.8025, 0.5708, 0.691], ["Si", 0.8954, 0.4635, 0.922], ["Zr", 0.4908, 0.6957, 0.6711], ["O", 0.3531, 0.6641, 0.9289], ["O", 0.6099, 0.756, 0.5206], ["Zr", 0.8873, 0.8622, 0.9174], ["O", 0.0014, 0.7465, 0.5731], ["O", 0.3211, 0.3668, 0.5243], ["Si", 0.5079, 0.4199, 0.7146], ["O", 0.9842, 0.5114, 0.5787], ["O", 0.0275, 0.5139, 0.9184], ["O", 0.5101, 0.5579, 0.7059], ["Zr", 0.96, 0.1941, 0.8947], ["Si", 0.2012, 0.1711, 0.6223], ["O", 0.144, 0.1988, 0.5114], ["Zr", 0.6322, 0.1152, 0.9125], ["O", 0.6766, 0.4576, 0.8528]]}, "structure_after_r2scan": {"lattice_angstrom": [[11.361, 0.0, 0.0], [0.0, 11.361, 0.0], [0.0, 0.0, 33.514]], "sites_fractional": [["Ge", 0.0179, 0.0289, 0.4218], ["Ge", 0.2238, 0.2472, 0.4091], ["Ge", 0.0141, 0.5085, 0.4435], ["Ge", 0.234, 0.7171, 0.4248], ["Ge", 0.5179, 0.0311, 0.4229], ["Ge", 0.7352, 0.2329, 0.4274], ["Ge", 0.5204, 0.4967, 0.4277], ["Ge", 0.7241, 0.7147, 0.4278], ["Ge", 0.0979, 0.3953, 0.3799], ["Ge", 0.3789, 0.1306, 0.3776], ["Ge", 0.1241, 0.868, 0.3846], ["Ge", 0.3737, 0.6082, 0.3829], ["Ge", 0.63, 0.3692, 0.3811], ["Ge", 0.8662, 0.1246, 0.3805], ["Ge", 0.6218, 0.8703, 0.3855], ["Ge", 0.8807, 0.6102, 0.3872], ["Ge", 0.9951, 0.2495, 0.3391], ["Ge", 0.2489, 0.9954, 0.3407], ["Ge", 0.9942, 0.7458, 0.3421], ["Ge", 0.2453, 0.4943, 0.3388], ["Ge", 0.5033, 0.254, 0.3377], ["Ge", 0.7461, 0.9928, 0.3403], ["Ge", 0.4964, 0.7456, 0.3418], ["Ge", 0.7528, 0.501, 0.3408], ["Ge", 0.125, 0.125, 0.2966], ["Ge", 0.375, 0.375, 0.2966], ["Ge", 0.125, 0.625, 0.2966], ["Ge", 0.375, 0.875, 0.2966], ["Ge", 0.625, 0.125, 0.2966], ["Ge", 0.875, 0.375, 0.2966], ["Ge", 0.625, 0.625, 0.2966], ["Ge", 0.875, 0.875, 0.2966], ["Ge", 0.0, 0.0, 0.2542], ["Ge", 0.25, 0.25, 0.2542], ["Ge", 0.0, 0.5, 0.2542], ["Ge", 0.25, 0.75, 0.2542], ["Ge", 0.5, 0.0, 0.2542], ["Ge", 0.75, 0.25, 0.2542], ["Ge", 0.5, 0.5, 0.2542], ["Ge", 0.75, 0.75, 0.2542], ["Ge", 0.125, 0.375, 0.2119], ["Ge", 0.375, 0.125, 0.2119], ["Ge", 0.125, 0.875, 0.2119], ["Ge", 0.375, 0.625, 0.2119], ["Ge", 0.625, 0.375, 0.2119], ["Ge", 0.875, 0.125, 0.2119], ["Ge", 0.625, 0.875, 0.2119], ["Ge", 0.875, 0.625, 0.2119], ["Ge", 0.0, 0.25, 0.1695], ["Ge", 0.25, 0.0, 0.1695], ["Ge", 0.0, 0.75, 0.1695], ["Ge", 0.25, 0.5, 0.1695], ["Ge", 0.5, 0.25, 0.1695], ["Ge", 0.75, 0.0, 0.1695], ["Ge", 0.5, 0.75, 0.1695], ["Ge", 0.75, 0.5, 0.1695], ["Ge", 0.125, 0.125, 0.1271], ["Ge", 0.375, 0.375, 0.1271], ["Ge", 0.125, 0.625, 0.1271], ["Ge", 0.375, 0.875, 0.1271], ["Ge", 0.625, 0.125, 0.1271], ["Ge", 0.875, 0.375, 0.1271], ["Ge", 0.625, 0.625, 0.1271], ["Ge", 0.875, 0.875, 0.1271], ["Ge", 0.002, 0.9964, 0.0833], ["Ge", 0.2526, 0.249, 0.0835], ["Ge", 0.9988, 0.5017, 0.0859], ["Ge", 0.2501, 0.7498, 0.0842], ["Ge", 0.5029, 0.006, 0.0839], ["Ge", 0.7501, 0.2476, 0.0851], ["Ge", 0.502, 0.5014, 0.0849], ["Ge", 0.7473, 0.7531, 0.0835], ["Ge", 0.1179, 0.3735, 0.044], ["Ge", 0.3889, 0.136, 0.0397], ["Ge", 0.1342, 0.8776, 0.0396], ["Ge", 0.3786, 0.6274, 0.042], ["Ge", 0.6317, 0.3788, 0.0445], ["Ge", 0.8709, 0.1222, 0.042], ["Ge", 0.6213, 0.8813, 0.0394], ["Ge", 0.887, 0.6359, 0.0438], ["Ge", 0.0246, 0.2175, 0.0036], ["Ge", 0.2547, 0.0184, 0.9995], ["Ge", 0.0131, 0.7493, 0.9977], ["Ge", 0.2294, 0.5156, 0.007], ["Ge", 0.5168, 0.2671, 0.997], ["Ge", 0.7752, 0.9776, 0.9974], ["Ge", 0.4602, 0.7885, 0.0002], ["Ge", 0.7598, 0.5081, 0.0076], ["O", 0.8939, 0.921, 0.6378], ["O", 0.7578, 0.9981, 0.9439], ["O", 0.1102, 0.6624, 0.8108], ["Si", 0.7614, 0.0218, 0.838], ["Zr", 0.5345, 0.3883, 0.6108], ["O", 0.4672, 0.02, 0.9141], ["Zr", 0.3739, 0.8078, 0.9102], ["O", 0.8417, 0.425, 0.9726], ["O", 0.1087, 0.279, 0.6073], ["O", 0.463, 0.9934, 0.6126], ["Si", 0.5613, 0.3439, 0.8497], ["Zr", 0.9397, 0.6786, 0.8147], ["Si", 0.0877, 0.5449, 0.7198], ["O", 0.566, 0.2144, 0.6147], ["O", 0.8329, 0.6383, 0.6208], ["O", 0.1628, 0.4347, 0.7371], ["Si", 0.3309, 0.0691, 0.9087], ["O", 0.6401, 0.7032, 0.6547], ["O", 0.5049, 0.7931, 0.8696], ["O", 0.9958, 0.9812, 0.8974], ["O", 0.2418, 0.328, 0.8017], ["O", 0.3298, 0.7351, 0.5655], ["O", 0.3932, 0.3867, 0.747], ["O", 0.7842, 0.8709, 0.5466], ["Zr", 0.4055, 0.4772, 0.9195], ["O", 0.4046, 0.5747, 0.5178], ["O", 0.9602, 0.563, 0.744], ["O", 0.7016, 0.6738, 0.8457], ["O", 0.1419, 0.1212, 0.4216], ["O", 0.1247, 0.6249, 0.4446], ["O", 0.5273, 0.7661, 0.9521], ["O", 0.6601, 0.6099, 0.9853], ["O", 0.9001, 0.3651, 0.7126], ["O", 0.4888, 0.4134, 0.4718], ["O", 0.8867, 0.8703, 0.9846], ["O", 0.7329, 0.7469, 0.9252], ["Si", 0.3445, 0.0108, 0.4985], ["O", 0.2976, 0.5529, 0.7867], ["Si", 0.0859, 0.0593, 0.508], ["O", 0.3474, 0.8692, 0.9735], ["O", 0.2041, 0.9852, 0.4939], ["O", 0.2909, 0.2117, 0.7107], ["O", 0.2336, 0.4768, 0.8858], ["O", 0.4476, 0.3515, 0.6723], ["O", 0.3223, 0.7612, 0.4652], ["O", 0.8347, 0.1417, 0.6845], ["O", 0.3239, 0.1897, 0.885], ["Si", 0.6804, 0.3363, 0.769], ["Zr", 0.3276, 0.9125, 0.5946], ["O", 0.6085, 0.3401, 0.7262], ["Si", 0.6078, 0.9558, 0.7733], ["O", 0.1205, 0.1311, 0.667], ["O", 0.8702, 0.5319, 0.8345], ["O", 0.9287, 0.999, 0.7383], ["O", 0.7916, 0.541, 0.9072], ["Zr", 0.1504, 0.6003, 0.9238], ["Si", 0.6259, 0.7952, 0.8442], ["O", 0.7981, 0.6419, 0.5417], ["Si", 0.3235, 0.6427, 0.6029], ["O", 0.3601, 0.1496, 0.5066], ["O", 0.3125, 0.2229, 0.6323], ["O", 0.4727, 0.998, 0.7666], ["Zr", 0.0836, 0.4525, 0.6173], ["Si", 0.8955, 0.632, 0.5772], ["O", 0.4355, 0.9705, 0.4639], ["O", 0.9548, 0.7748, 0.8655], ["Si", 0.7515, 0.5455, 0.8608], ["Si", 0.434, 0.4373, 0.5162], ["O", 0.5209, 0.4045, 0.5533], ["O", 0.4323, 0.8144, 0.7063], ["O", 0.1359, 0.6319, 0.9874], ["Zr", 0.9081, 0.1978, 0.733], ["O", 0.0281, 0.0121, 0.5489], ["Si", 0.948, 0.9343, 0.7809], ["Zr", 0.4242, 0.7433, 0.5119], ["O", 0.2514, 0.4628, 0.9582], ["O", 0.164, 0.6614, 0.7334], ["O", 0.6035, 0.8292, 0.7978], ["O", 0.4638, 0.3606, 0.9597], ["O", 0.2619, 0.0813, 0.9507], ["Si", 0.8442, 0.4853, 0.7284], ["O", 0.7211, 0.8979, 0.8613], ["O", 0.78, 0.7667, 0.4741], ["Zr", 0.2329, 0.3191, 0.8597], ["Si", 0.1727, 0.1289, 0.7127], ["O", 0.8585, 0.3205, 0.9027], ["O", 0.6835, 0.9478, 0.7332], ["O", 0.2095, 0.0409, 0.6018], ["Zr", 0.7958, 0.978, 0.6848], ["O", 0.6056, 0.6203, 0.4438], ["O", 0.476, 0.1165, 0.6772], ["O", 0.8085, 0.3126, 0.4609], ["Si", 0.5513, 0.0859, 0.6363], ["O", 0.2605, 0.3049, 0.4562], ["O", 0.2158, 0.9973, 0.7228], ["Zr", 0.3453, 0.9044, 0.7455], ["O", 0.6653, 0.0121, 0.6464], ["Si", 0.6285, 0.6639, 0.9419], ["O", 0.3821, 0.9267, 0.5361], ["Si", 0.218, 0.6687, 0.7796], ["O", 0.0705, 0.523, 0.6723], ["Zr", 0.9213, 0.9063, 0.5805], ["O", 0.0062, 0.7424, 0.9434], ["O", 0.4334, 0.3953, 0.8632], ["O", 0.7804, 0.1085, 0.8755], ["O", 0.4361, 0.5658, 0.6189], ["O", 0.6571, 0.0485, 0.8071], ["Zr", 0.1052, 0.8856, 0.8626], ["O", 0.5848, 0.2338, 0.8791], ["O", 0.0817, 0.1859, 0.743], ["Si", 0.7314, 0.5933, 0.6501], ["O", 0.5783, 0.3159, 0.8022], ["Si", 0.2616, 0.2533, 0.5009], ["O", 0.7518, 0.4637, 0.7651], ["O", 0.0041, 0.1973, 0.9526], ["O", 0.5586, 0.5689, 0.9155], ["O", 0.8846, 0.0174, 0.815], ["Si", 0.2722, 0.4227, 0.7683], ["O", 0.624, 0.1272, 0.4433], ["O", 0.3274, 0.7547, 0.6355], ["O", 0.6674, 0.4761, 0.6316], ["O", 0.0761, 0.9166, 0.8033], ["O", 0.0809, 0.2339, 0.8661], ["O", 0.8831, 0.8066, 0.7795], ["O", 0.2935, 0.7862, 0.7851], ["O", 0.2143, 0.554, 0.601], ["O", 0.2708, 0.9577, 0.8845], ["Si", 0.7374, 0.759, 0.5208], ["O", 0.6127, 0.172, 0.9698], ["O", 0.9874, 0.0349, 0.4735], ["O", 0.1356, 0.1173, 0.0162], ["O", 0.779, 0.2356, 0.7714], ["Si", 0.3815, 0.221, 0.6745], ["O", 0.1967, 0.7526, 0.8892], ["O", 0.7833, 0.5626, 0.6936], ["Si", 0.8805, 0.4423, 0.9259], ["Zr", 0.4768, 0.6877, 0.6712], ["O", 0.3402, 0.6457, 0.9294], ["O", 0.595, 0.7554, 0.5217], ["Zr", 0.8721, 0.848, 0.9204], ["O", 0.9837, 0.7446, 0.5752], ["O", 0.3122, 0.3635, 0.5263], ["Si", 0.4924, 0.4134, 0.7152], ["O", 0.9678, 0.5084, 0.5789], ["O", 0.0119, 0.4931, 0.9222], ["O", 0.5012, 0.5507, 0.7058], ["Zr", 0.9527, 0.1734, 0.8979], ["Si", 0.1805, 0.1662, 0.6247], ["O", 0.135, 0.1956, 0.5133], ["Zr", 0.6248, 0.1072, 0.916], ["O", 0.6592, 0.4445, 0.8537]]}, "definitions": "The barrier for holes is the channel's valence edge less the insulator's, and that for electrons is the insulator's conduction edge less the channel's. By our own rule, the glass's valence edge passes over one filled level for every 20 anions, which in oxides usually puts it 0.2 to 0.7 eV under the highest, and with nitrogen can put it further. Its conduction edge passes over up to as many empty levels that are spread over fewer than ten atoms.", "run_times": ["r²SCAN and HSE06 on the channel's crystal in our DFT code (8 atoms): 44 s on 16 vCPUs (Intel Xeon).", "melt, quench and vibrations of the glass with PET-MAD, 6 runs (105 atoms): 914 to 1,838 s each on 4 vCPUs (AMD EPYC, Intel Xeon).", "r²SCAN relaxation of the glass in our DFT code, 6 runs (105 atoms): 167 to 313 s each on 16 vCPUs (AMD EPYC).", "levels of the glass in our DFT code, once with HSE06 and twice with dielectric-dependent PBE0, 6 runs (105 atoms): 193 to 270 s each on 16 vCPUs (AMD EPYC).", "melt and quench of the insulator on the channel with PET-MAD, 10 runs (239 atoms): 1,004 to 1,331 s each on 16 vCPUs (AMD EPYC).", "r²SCAN relaxation of the stack in our DFT code, 10 runs (239 atoms): 202 to 715 s each on 16 vCPUs (AMD EPYC, Intel Xeon)."]}